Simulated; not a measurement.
{"formula": "MgZnIn", "space_group": "P6_3/mmc", "property": "relaxed structure and formation energy", "method": {"name": "r²SCAN", "program": "dft", "known_error": "On alloys and other crystals with few anions or none in our tests, it missed measured formation enthalpies by 0.05 eV per atom and volumes by 1.5% on average. Its competing phases and elements may have used any of our builds. Put on one zero, their energies agreed within 0.13 meV per atom in nine of ten, but about one magnetic run in fifty ended in another state."}, "notes": ["A learned potential took the relaxation's first steps, and DFT finished it. No distortion of lower symmetry was looked for, except any that an order of spins or orbitals brings, so the crystal may be unstable against one.", "The hull is built from a list of measured and predicted phases of these elements, in the same method. Most of those were relaxed by a learned potential and then loosely by DFT, which in a few left the potential's cell as it was.", "The states at the Fermi level are averaged over about 0.1 eV.", "A label such as Mg1 counts that element's sites, in the structure's order.", "The formation energy is relative to hcp Mg, hcp Zn and tetragonal In.", "Our list of phases has no other structure of this formula, so none was compared."], "values": {"formation_energy_eV_per_atom": -0.043, "energy_above_hull_meV_per_atom": 93, "cohesive_energy_eV_per_atom": 1.9, "band_gap_eV": 0.0, "states_at_fermi_level_per_eV_per_atom": 0.33, "unenhanced_sommerfeld_coefficient_mJ_per_K2_per_mol_of_atoms": 0.77, "density_g_per_cm3": 5.63, "volume_Å3_per_atom": 20.11, "magnetic_order": "none", "dimensions_of_bonding": 3, "is_polar": false, "nearest_neighbours_Å": {"Zn–Zn": 2.62, "Zn–In": 2.76, "Mg–Zn": 3.01, "Mg–In": 3.02}, "neighbours": {"Mg1": "6 In at 3.02 Å, 2 Mg at 3.15 Å and 6 Zn at 3.28 Å", "Mg2": "6 Zn at 3.01 Å, 2 Mg at 3.15 Å and 6 In at 3.27 Å", "Zn": "1 Zn at 2.62 Å, 4 In (3 at 2.76 and 1 at 3.17 Å) and 6 Mg (3 at 3.01 and 3 at 3.28 Å)", "In": "4 Zn (3 at 2.76 and 1 at 3.17 Å) and 6 Mg (3 at 3.02 and 3 at 3.27 Å)"}, "shortest_distances_of_other_pairs_Å": {"In–In": 3.65}, "lowest_mixture_of_other_formulas": [{"formula": "MgZn2", "space_group": "P6_3/mmc", "share_of_atoms": 0.5, "formation_energy_eV_per_atom": -0.165, "structure_is_from": "the Materials Project"}, {"formula": "Mg2In5", "space_group": "P4/mbm", "share_of_atoms": 0.333, "formation_energy_eV_per_atom": -0.096, "structure_is_by_analogy": true}, {"formula": "Mg3In4", "space_group": "Cmmm", "share_of_atoms": 0.167, "formation_energy_eV_per_atom": -0.123, "structure_is_by_analogy": true}], "energy_above_that_mixture_meV_per_atom": 93}, "structure": {"cell": {"a": 4.702, "c": 12.605}, "sites": [["Mg", "2a", 0, 0, 0], ["Mg", "2b", 0, 0, 0.25], ["Zn", "4f", "1/3", "2/3", 0.1462], ["In", "4f", "1/3", "2/3", 0.6051]], "relaxed_in": "r²SCAN", "before_relaxation": {"source": "a calculated one from the Alexandria database", "space_group": "P6_3/mmc", "cell": {"a": 4.828, "c": 12.37}, "sites": [["Mg", "2a", 0, 0, 0], ["Mg", "2b", 0, 0, 0.25], ["Zn", "4f", "1/3", "2/3", 0.1401], ["In", "4f", "1/3", "2/3", 0.6123]]}}, "notes_on_the_results": {"notes": ["No lower state came from starting with parallel spins."]}, "run_times": {"relaxation_and_ground_state": ["The learned potential PET-MAD, first guess at the structure, which DFT may not use (12 atoms): 14 s on 4 vCPUs (AMD EPYC).", "r²SCAN single point, 5 runs (12 atoms): from 9 s (192 k-points, light settings) to 24 s (192 k-points, spin-polarised, light settings) on 4 vCPUs (Intel Xeon), summing to 91 s.", "r²SCAN relaxation, 2 runs (12 atoms): 13 s (192 k-points, 6 steps) and 25 s (484 k-points, 7 steps) on 16 vCPUs (Intel Xeon).", "r²SCAN single point with band energies (12 atoms, 324 k-points, bands at 104 k-points): 8 s on 16 vCPUs (Intel Xeon).", "Together these used 19 vCPU-minutes."]}}